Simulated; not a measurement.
{"formula": "MgSc2HfO6", "space_group": "R3", "property": "Seebeck coefficient against doping and temperature", "of": {"carriers": "electrons"}, "method": {"name": "Boltzmann equation at a constant relaxation time, on HSE06's bands with spin–orbit coupling, as our own script fitted them to its levels and r²SCAN's", "program": "The DFT code and BoltzTraP2 26.3.1", "known_error": "In our only tests with gaps over 1 eV in r²SCAN, on three oxides and TiCoSb, whose gaps reach 2.2 eV, it fell short of all 14 measured coefficients, typically by a third."}, "notes": ["BoltzTraP2 interpolated the bands from 312 k-points that symmetry leaves distinct, and misses further points near the edges by about 1 meV.", "Each mass is that of one parabolic band with as many electrons and the same conductivity or Seebeck coefficient.", "The values without an axis are for grains of all orientations side by side.", "While one sign of carrier conducts, the coefficient depends on how the relaxation time changes with energy, and not on its length. The second set of values has scattering in proportion to the density of states, which in doped crystals missed measurements by more, nearly always falling short, and sometimes had the wrong sign.", "Doping only moves the Fermi level in the static crystal's bands, which is crude at 10²¹ per cm³. Phonon drag and polarons are left out, and whether the crystal can be so doped or so heated isn't calculated.", "The remaining notes are on the crystal's structure and ground state.", "The gap in r²SCAN is typically 20 to 30% too narrow, by our tests."], "caution": "Some of these results are doubtful; see the notes after them.", "structure": {"cell": {"a": 5.311, "c": 14.216}, "sites": [["Mg", "3a", 0, 0, 0], ["Sc", "3a", 0, 0, 0.2129], ["Sc", "3a", 0, 0, 0.7102], ["Hf", "3a", 0, 0, 0.5005], ["O", "9b", 0.0061, 0.3057, 0.1057], ["O", "9b", 0.0371, 0.6669, 0.2709]], "relaxed_in": "r²SCAN", "starting_structure": "a calculated one from the Alexandria database"}, "values": {"net_doping_per_cm3": [1e+18, 1e+19, 1e+20, 1e+21], "seebeck_coefficient_microvolt_per_K": {"300 K": [-780, -582, -385, -199], "600 K": [-853, -655, -457, -260], "900 K": [-884, -685, -487, -288]}, "seebeck_coefficient_with_scattering_by_density_of_states_microvolt_per_K": {"300 K": [-699, -501, -308, -153], "600 K": [-834, -635, -438, -252], "900 K": [-890, -691, -493, -299]}, "seebeck_coefficient_by_axis_microvolt_per_K": {"a": {"300 K": [-782, -584, -387, -200], "600 K": [-852, -653, -455, -258], "900 K": [-880, -682, -483, -284]}, "c": {"300 K": [-766, -568, -372, -190], "600 K": [-863, -665, -467, -273], "900 K": [-906, -707, -509, -312]}}, "conductivity_over_relaxation_time_1e18_per_ohm_m_s": {"300 K": [0.0094, 0.094, 0.93, 8.8], "600 K": [0.0081, 0.081, 0.81, 7.9], "900 K": [0.0076, 0.076, 0.76, 7.5]}, "conductivity_over_relaxation_time_by_axis_1e18_per_ohm_m_s": {"a": {"300 K": [0.012, 0.12, 1.2, 12], "600 K": [0.011, 0.11, 1.1, 10], "900 K": [0.0098, 0.098, 0.98, 9.6]}, "c": {"300 K": [0.0037, 0.037, 0.37, 3.3], "600 K": [0.0031, 0.031, 0.31, 3.0], "900 K": [0.0031, 0.031, 0.31, 3.1]}}, "fermi_level_above_the_conduction_band_bottom_eV": {"300 K": [-0.17, -0.1, -0.04, 0.02], "600 K": [-0.39, -0.27, -0.15, -0.03], "900 K": [-0.63, -0.45, -0.27, -0.09]}, "conductivity_mass_in_electron_masses": {"300 K": [3.0, 3.0, 3.0, 3.2], "600 K": [3.5, 3.5, 3.5, 3.5], "900 K": [3.7, 3.7, 3.7, 3.8]}, "seebeck_mass_in_electron_masses": {"300 K": [9.2, 9.2, 9.3, 9.5], "600 K": [8.1, 8.1, 8.1, 7.9], "900 K": [6.8, 6.8, 6.8, 6.7]}, "highest_power_factor_over_relaxation_time_1e10_W_per_m_K2_s": {"300 K": 35, "600 K": 54, "900 K": 62}, "doping_at_that_power_factor_per_cm3": {"300 K": 1e+21, "600 K": 1e+21, "900 K": 1e+21}, "seebeck_coefficient_at_that_power_factor_microvolt_per_K": {"300 K": -199, "600 K": -260, "900 K": -288}, "gap_of_these_bands_eV": 6.34}, "ground_state": {"method": "r²SCAN", "program": "dft", "energy_above_hull_meV_per_atom": 49, "magnetic_order": "none"}, "notes_on_the_results": {"notes": ["The bands are r²SCAN's, corrected by a fit to HSE06's own levels at 40 k-points. Near the edges the fit misses a point that is left out of it by about 3 meV, on average.", "The bands have a gap of 6.34 eV, against a gap of 5.10 eV in r²SCAN with spin–orbit coupling.", "Within 0.3 eV of their bottom, the conduction bands have minima at a point near k = (0.19, 0.36, 0.44) (6 valleys, in one spin–orbit branch), at a point near k = (0.18, 0.36, 0.39) (6 valleys, in one spin–orbit branch, 0.03 eV higher), at a point near k = (0.32, 0.3, 0.13) (2 valleys, in one spin–orbit branch, 0.14 eV higher) and at Γ (one valley, 0.20 eV higher). Here k is in the reciprocal axes of the conventional cell. Valleys with a barrier of under 15 meV between them count as one. Where the coupling parts the spins, a valley that is named for a point may lie beside it.", "The highest power factor is sought among the dopings of 10¹⁷ to 10²¹ per cm³ that give the coefficient the carriers' own sign, and leave the Fermi level within 0.5 eV of the gap. At 300, 600 and 900 K it is still rising at one of those limits."]}, "run_times": {"this_property": ["r²SCAN+SOC single point with band energies, 7 runs (10 atoms, 98 k-points): from 8 s (bands at 10 k-points) to 42 s (bands at 96 k-points) on 16 vCPUs (Intel Xeon), summing to 2.6 min.", "Gaussian-process model of a hybrid's correction to the bands, 3 runs: 2 to 3 s each on 4 vCPUs (AMD EPYC), summing to 8 s.", "HSE06+SOC single point with band energies, 2 runs (10 atoms, 50 k-points, light settings): 3.1 min (bands at 18 k-points) and 3.7 min (bands at 12 k-points) on 16 vCPUs (Intel Xeon).", "BoltzTraP2, band interpolation and Boltzmann transport (10 atoms, 22 bands, 312 irreducible k-points): 17 s on 4 vCPUs (AMD EPYC).", "BoltzTraP2, band interpolation and search for valleys (10 atoms, 22 bands, 312 irreducible k-points): 6 s on 4 vCPUs (AMD EPYC).", "Together these used 2.5 vCPU-hours."]}}